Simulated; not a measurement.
{"formula": "CuFe2Rh3S8", "space_group": "R3m", "property": "magnetocrystalline anisotropy and orbital moments", "method": {"name": "r²SCAN with spin–orbit coupling, in the projected form, by second variation", "program": "dft", "known_error": "On insulators with first-row d³ or high-spin d⁵ ions in our tests, it missed the measured anisotropy by up to 0.35 meV per magnetic atom. On eight of those in the DFT code, second variation missed by up to 0.13 meV, which was half of that crystal's measured value, and gave the wrong sign for one with a tiny anisotropy. r²SCAN has no unique form for spins that can tilt. On 60 random magnets with small cells, in the DFT code but with older PAW data and coarser k-meshes, the spin–orbit part in its multicollinear form, which we trust less, differed from the projected form's by a median of 21%, and had the other sign for 6. In the projected form, second variation came within 10% of self-consistent runs for 56 of the 58 of those that had both."}, "notes": ["The anisotropy is for 0 K, and includes the dipolar energy. We haven't tested the orbital moments against measurements.", "The remaining notes are on the crystal's structure and ground state.", "r²SCAN's large moments can open a gap in a chalcogenide or pnictide of Fe, Co or Ni that is really a metal, as FeSe is, though a real gap may also be over twice as wide.", "r²SCAN can choose the wrong magnetic order, or give one to a crystal that really has none."], "caution": "Some of these results are doubtful; see the notes after them.", "values": {"anisotropy_constant_MJ_per_m3": 0.088, "anisotropy_energy_meV_per_magnetic_atom": 0.066, "easy_axis": "c", "direction_is_clear_of_the_known_error": false, "orbital_moments_μB": {"spins along c": {"Fe1": 0.061, "Fe2": 0.034, "S1": 0.001, "S3": 0.001, "S4": 0.004}, "spins along a": {"Fe1": 0.056, "Fe2": 0.038, "S1": 0.004, "S3": 0.003, "S4": 0.003}}}, "structure": {"cell": {"a": 7.048, "c": 16.638}, "sites": [["Cu", "3a", 0, 0, 0], ["Fe", "3a", 0, 0, 0.2424], ["Fe", "3a", 0, 0, 0.6398], ["Rh", "9b", 0.168, 0.832, 0.4563], ["S", "3a", 0, 0, 0.3821], ["S", "3a", 0, 0, 0.8636], ["S", "9b", 0.1601, 0.8399, 0.7129], ["S", "9b", 0.1785, 0.8215, 0.205]], "relaxed_in": "r²SCAN", "starting_structure": "a calculated one from the Alexandria database"}, "ground_state": {"method": "r²SCAN", "program": "dft", "energy_above_hull_meV_per_atom": 11, "magnetic_order": "ferrimagnetic"}, "notes_on_the_results": {"notes": ["In the calculated order, spins are opposed in all of the Fe1–Fe2 pairs at 4.21 Å and in all at 6.05 Å. An element's sites are numbered as they come in the structure. The real crystal's pattern can be another.", "Spin–orbit coupling is added to the collinear state by second variation. In r²SCAN the spin moments within atomic spheres are Fe1 3.33, Fe2 −3.45, S1 0.06, S2 0.03, S3 −0.06 μB. Without spin–orbit coupling, and on a rough k-mesh, the gap is about 0.3 eV.", "The easy axis comes out as c. Spins at right angles to it, along a, cost 0.066 meV per magnetic atom more, so K = 0.088 MJ/m³, to within about 0.017 from the k-points and their smearing. In our tests on insulators semilocal functionals have missed by as much as this K, so which direction is easiest is in some doubt.", "In meV per magnetic atom, the energy along a less that along c is made of +0.058 from spin–orbit coupling in second variation and +0.007 from the dipolar fields between the atoms (without a sample's shape). Half the change in each element's spin–orbit energy is Cu +0.005, Fe +0.020, Rh +0.008, S +0.024. That splits what two elements cause together equally between them, and would add up to the first part if second order were exact.", "Orbital moments are means over a site's atoms, projected on orthogonalised (Löwdin) atomic orbitals, in second variation, and positive where parallel to the atom's spin.", "The dipolar part is summed over the spin density of the run without spin–orbit coupling. It leaves out each atom's field on itself, taking an atom to be all the points that lie nearest to it.", "In its projected form, r²SCAN sees the spin density only along the direction that is being tested, so a tilt of the spins away from that direction has no exchange field.", "The finest k-mesh has 512 points, with a smearing of 0.05 eV. The directions are compared by their free energies at that smearing. The PAW data and the cutoff, of 561 eV, are the defaults of the DFT code.", "The remaining notes are on the crystal's structure and ground state.", "The crystal's relaxation moved far from the starting structure."]}, "run_times": {"this_property": ["r²SCAN single point (14 atoms, 4×4×4 k-mesh, spin-polarised): 52 s on 4 vCPUs (Intel Xeon).", "NumPy and SciPy, dipolar sum over the spin density: 22 s on 4 vCPUs (Intel Xeon).", "r²SCAN single point with force-theorem magnetic anisotropy, continued from the converged state (14 atoms, 4×4×4 k-mesh, 8×8×8 k-mesh for the non-self-consistent bands, spin-polarised): 5.6 min on 4 vCPUs (Intel Xeon).", "Together these used 27 vCPU-minutes."]}}